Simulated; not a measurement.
{"formula": "NdTe2", "space_group": "P4/nmm", "property": "relaxed structure and ground state", "method": {"name": "SCAN", "program": "VASP 6.6.1", "in_general": "The crystal is relaxed with density functional theory in VASP, a plane-wave PAW code, using SCAN, a meta-GGA functional, with spin. DFT starts from a learned potential's guess (PET-MAD or PET-OMat) where that lies near the starting structure, and from the starting structure too where the guess goes far. A few collinear magnetic orders are tried wherever a moment survives, and the relaxation keeps the starting symmetry unless such an order lowers it. All this is at 0 K, for perfectly ordered crystals, without zero-point energy, spin–orbit coupling, a Hubbard U or long-range dispersion forces. VASP gives the energies, forces and stresses, and our own optimiser moves the atoms and the cell, with the stress corrected for the finite cutoff.", "caveats": ["Holding 4f in the core can leave false steps in formation energy against La and Lu, which keep it in the valence. We haven't measured them in SCAN. A frozen 4f shell overstates the lanthanides' contraction. In our r²SCAN tests against measured cells, insulators' volumes were typically 2% too large with Pr or Nd and 1 to 2% too small with Dy to Tm, against 0.5% too large with Y, La or Lu.", "Our PAW files hold the 4f electrons of Nd in the core, as those of a trivalent ion, so its 4f moments and levels are left out unless a method treats that shell by name."]}, "notes": ["Nd is calculated as trivalent, with its 4f electrons held in the core, so their moment and levels are left out.", "Holding 4f in the core can leave false steps in formation energy against La and Lu, which keep it in the valence. We haven't measured them in SCAN. A frozen 4f shell overstates the lanthanides' contraction. In our r²SCAN tests against measured cells, insulators' volumes were typically 2% too large with Pr or Nd and 1 to 2% too small with Dy to Tm, against 0.5% too large with Y, La or Lu."], "values": {"volume_Å3_per_atom": 30.71, "density_g_per_cm3": 7.2, "formation_energy_eV_per_atom": -1.414, "band_gap_eV": 0.0, "magnetic_order_without_4f_moments": "none"}, "structure": {"origin_choice": 2, "cell": {"a": 4.48, "c": 9.182}, "sites": [["Nd", "2c", 0.25, 0.25, 0.272], ["Te", "2a", 0.75, 0.25, 0], ["Te", "2c", 0.25, 0.25, 0.6297]], "relaxed_in": "SCAN", "starting_structure": "a calculated one from the Materials Project", "before_relaxation": {"space_group": "P4/nmm", "origin_choice": 2, "cell": {"a": 4.514, "c": 9.171}, "sites": [["Nd", "2c", 0.25, 0.25, 0.2721], ["Te", "2a", 0.75, 0.25, 0], ["Te", "2c", 0.25, 0.25, 0.6297]]}}, "notes_on_the_results": {"notes": ["Relaxed NdTe₂: space group P4/nmm, 6 atoms in the primitive cell, 30.71 Å³ per atom, 7.20 g/cm³", "Neighbours: Nd has 9 Te (1 at 3.28, 4 at 3.29 and 4 at 3.35 Å). Te1 has 4 Te at 3.17 Å and 4 Nd at 3.35 Å. Te2 has 5 Nd (1 at 3.28 and 4 at 3.29 Å).", "Formation energy: −1.414 eV per atom, from double hcp Nd (space group P6_3/mmc) and trigonal Te (space group P3_121).", "Magnetism: no moments. No lower state came from starting with parallel spins. Nd's 4f moment is left out, since its 4f electrons are held in the core.", "Band gap (SCAN): none, so it is a metal. The density of states at the Fermi level, averaged over about 0.1 eV, is 0.19 per eV per atom."]}, "run_times": {"this_calculation": ["The learned potential PET-OMat, first guess at the structure, which DFT may not use (6 atoms): 10 s on 4 vCPUs (AMD EPYC).", "VASP, SCAN single point, 4 runs (6 atoms): from 60 s (128 k-points, light settings) to 2.1 min (128 k-points, spin-polarised, light settings) on 4 vCPUs, summing to 6.0 min.", "The learned potential PET-OMat, finite-difference Hessian to precondition DFT's relaxation, 2 runs (6 atoms): 9 to 15 s each on 4 vCPUs (Intel Xeon).", "VASP, SCAN relaxation (6 atoms, 128 k-points, 3 steps): 3.3 min on 4 vCPUs (Intel Xeon).", "VASP, SCAN relaxation (6 atoms, 294 k-points, 4 steps): 2.7 min on 16 vCPUs (AMD EPYC).", "VASP, SCAN single point with band energies (6 atoms, 216 k-points, bands at 72 k-points): 3.8 min on 4 vCPUs (Intel Xeon).", "Together these used 97 vCPU-minutes."]}}